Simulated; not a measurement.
{"fragment": "H2O", "formula": "H2O", "covered_by": "CH3*, 7 in the cell, or 6.9 a nm²", "face": "Ru(0001)", "about": "Part of a network of reactions for the thermal atomic layer deposition of Ru on itself. The slab was cut from the crystal at rev-vdW-DF2's lattice (a = 2.711, c = 4.276 Å), and is 6.4 Å thick, with its lowest 50% of atoms held. In rev-vdW-DF2's tests of this slab with Cl, CO and an adatom, a finer k-mesh than the energies' moved an energy of adsorption by up to 0.01 eV (0.5%), a wider cell (where the site was the same) by 0.01 eV (0.6%), and more held layers by 0.07 eV (3.3%), where the percentages are of those energies' mean size.", "method": "Plane-wave PAW DFT in our DFT code. rev-vdW-DF2 made the structures and vibrations, from starts that learned potentials proposed, and r²SCAN+rVV10, optB88-vdW and RPBE are single points on those structures. optB88-vdW is close kin to rev-vdW-DF2, so their agreement shows little. RPBE has no dispersion, so it binds large fragments too weakly, to the slab and to each other. A star marks what is adsorbed. Energies are electronic, with no zero-point energy unless they say so. PET-MAD ran with D3 dispersion. The slab is Ru64, with its lowest 32 atoms held, in a cell of 1.02 nm² by 22.5 Å, with a dipole correction. Its k-mesh is 2×2 shifted for structures and 3×3 shifted for energies, which are extrapolated from a Gaussian smearing of 0.2 eV. Each energy had a search for lower electronic states. rev-vdW-DF2's also tested for a magnet, and the other methods have spin only where it found one. In a bond or a structure the slab's atoms are marked (s) and the layer's (l), and z is from the slab's highest atom under the layer alone. Atoms count as bonded within 1.22 times the sum of their covalent radii plus 0.1 Å, and hollows of different stacking aren't told apart. Wavenumbers are with the slab held still, so by the reduced mass the stretch of a bond to one of its atoms is too low, by up to about half where that atom is much the lighter. The layer is held still too, so the stretch of a heavy atom's bond to one of its light atoms can be several times too low. The layer's copies are spectators, and whatever the equation names is added to them. Every structure has that same count, which stay whole on the slab but are arranged anew, and its energy is taken against the layer alone, as its own search arranged it, which needn't be the lowest way. What is added can squeeze the spectators into the rest of a small cell, which can cost more than on a wide face at this coverage. Only a metal atom that is added, bare or in a complex, may bond to spectators, and not if one of its ligands is their like. Any other bond to one counts as another species, and so as another step. Whether such a layer would form, or last at a process's temperature, isn't tested here.", "the_layer_alone_in_rev-vdW-DF2": {"copies_by_their_bonds": {"C to 3 Ru": 4, "C to 1 Ru": 2, "C to 2 Ru": 1}}, "known_errors": ["Against 9 binding energies of H, O and small molecules on Ru, Rh and Ir, derived from measurements, the mean absolute error was 0.33 eV (29% of the mean size) in rev-vdW-DF2, 0.49 (43%) in r²SCAN+rVV10, 0.33 (29%) in optB88-vdW and 0.29 (25%) in RPBE. In rev-vdW-DF2, all of them were too strong. RPBE's error is mostly that of NH₃ and two alkanes, which it binds too weakly or not at all. In rev-vdW-DF2, 7 differences between them of over 0.2 eV (0.61 on average) were 25% off, and 100% had the right sign. So rev-vdW-DF2 missed our pass mark (0.2 eV and 25%, with differences under 50% off and 85% right in sign). Trends between faces are barely tested. No measured case had a halogen, a precursor or a large ligand, or was on Mo or a compound.", "That check is of clean faces. Among spectators only two values were checked, water's binding among O on Ru and CO's barrier to burning among O on Rh (with 0.44 of a layer, against the measured 0.5), and the mean absolute error was 0.18 eV (20% of the mean size) in rev-vdW-DF2, 0.33 (37%) in r²SCAN+rVV10, 0.18 (21%) in optB88-vdW and 0.27 (30%) in RPBE. These are too few for a pass.", "A lower arrangement may exist. A fragment that is no step's reactant has seldom had such a start.", "Of 161 random states and tops on covered faces, a search twice as long from another seed found one lower by over 0.1 eV for 29 (18%), by 1.12 eV at most, and only a higher one for 25. It found one for 1 of the 2 that had none.", "In 14 random cases with no spin in the narrower cells, VASP's r²SCAN+rVV10 gave the saddles' heights over their two ends within 0.008 eV of this program's on average (1.0% of their mean size), and 0.04 eV at worst."], "search": "The learned potential PET-MAD relaxed 72 starts, and then 32 changes to the lowest. Another learned potential relaxed the lowest again. DFT relaxed 3 of the proposed structures.", "reaction": "H2O(g) → H2O*", "its_energy_eV": {"covered": {"rev-vdW-DF2": -0.36, "r²SCAN+rVV10": -0.49, "optB88-vdW": -0.42, "RPBE": 0.16, "range": "0.65 eV, 182% of their mean size (0.13 eV without RPBE)", "signs": "differ, but only by RPBE's"}, "clean": {"rev-vdW-DF2": -0.61, "r²SCAN+rVV10": -0.74, "optB88-vdW": -0.61, "RPBE": -0.17}}, "rise_from_the_clean_face_eV": {"rev-vdW-DF2": 0.25, "r²SCAN+rVV10": 0.26, "optB88-vdW": 0.18, "RPBE": 0.33, "range": "0.15 eV, 59% of their mean size (0.08 eV without RPBE)", "signs": "agree"}, "in_rev-vdW-DF2": {"bonded": "O to 1 Ru", "bonded_on_the_clean_face": "O to 1 Ru", "bonds_to_the_slab_Å": {"O1–Ru(s)": [2.35]}, "own_bonds_Å": {"O1–H2": 0.98, "O1–H3": 0.98}, "bader_charge_e": 0.02, "bader_charges_e": {"O1": -1.1, "H2": 0.56, "H3": 0.55}, "work_function_eV": {"the_layer_alone": 4.08, "with_it": 4.03}, "wavenumbers_cm-1": "122 146 163 199 415 496 1537 3493 3623", "to_the_nearest_spectators_Å": ["H2–H(l) 2.05", "H3–H(l) 2.35", "H3–H(l) 2.38"], "structure_Å": "O1 0.00 0.00 2.31; H2 0.86 0.34 2.64; H3 0.09 -0.98 2.30; Ru(s) 0.07 0.10 -0.04; H(l) 2.80 0.67 2.08; H(l) 1.89 -2.48 2.06; H(l) -1.76 -2.46 2.07"}, "run_times": ["a search for a fragment's layers with the learned potential PET-MAD (120 atoms): 2,572 s on 16 vCPUs (AMD EPYC).", "anneals by molecular dynamics, and relaxations with a learned potential, and not DFT (92 atoms): 92 s on one shared H100.", "relaxations with a learned potential, and not DFT, 2 runs (92 to 95 atoms): 1 to 3 s each on one shared H100.", "rev-vdW-DF2 relaxation of a slab in our DFT code, 7 runs (92 to 95 atoms): 46 to 212 s each on 16 vCPUs (AMD EPYC, Intel Xeon).", "rev-vdW-DF2 single point on a slab in our DFT code, with a search for lower electronic states, 3 runs (92 to 95 atoms): 49 to 240 s each on 16 vCPUs (AMD EPYC, Intel Xeon).", "a search for a fragment's poses with the learned potential PET-MAD (67 atoms): 61 s on 16 vCPUs (AMD EPYC).", "a search for a fragment's poses among spectators with the learned potential PET-MAD (95 atoms): 365 s on 16 vCPUs (AMD EPYC).", "r²SCAN+rVV10 single point on a slab in our DFT code, with a search for lower electronic states, 2 runs (92 to 95 atoms): 120 to 308 s each on 16 vCPUs (AMD EPYC, Intel Xeon).", "optB88-vdW single point on a slab in our DFT code, with a search for lower electronic states, 2 runs (92 to 95 atoms): 42 to 43 s each on 16 vCPUs (AMD EPYC).", "RPBE single point on a slab in our DFT code, with a search for lower electronic states, 2 runs (92 to 95 atoms): 34 to 56 s each on 16 vCPUs (AMD EPYC).", "rev-vdW-DF2 force constants of an adsorbate by finite differences in our DFT code (95 atoms): 314 s on 16 vCPUs (Intel Xeon)."]}